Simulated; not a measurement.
{"formula": "CaSi2B2O8", "space_group": "P-1", "property": "electric field gradients and quadrupole couplings", "method": {"name": "r²SCAN", "program": "dft", "known_error": "In our tests on 74 crystals, 83 quadrupole couplings of various elements lay typically 10% from the measured ones, and within 25% four times in five, though small ones can be far off."}, "notes": ["The gradients are for atoms at rest. Vzz is the tensor's principal value of largest size. A coupling is the size of eQVzz/h, for the isotope's tabulated quadrupole moment Q (Stone, IAEA, INDC(NDS)-0833, 2021). A site's number counts its element's sites in the structure's order.", "The remaining notes are on the crystal's structure and ground state.", "The gap in r²SCAN is typically 20 to 30% too narrow, by our tests."], "caution": "Some of these results are doubtful; see the notes after them.", "structure": {"cell": {"a": 5.65, "b": 5.676, "c": 7.011, "alpha": 104.13, "beta": 90.91, "gamma": 95.82}, "sites": [["Ca", "2i", 0.0822, 0.3171, 0.2211], ["Si", "2i", 0.3152, 0.8254, 0.5109], ["Si", "2i", 0.4344, 0.9054, 0.1564], ["B", "2i", 0.0576, 0.2036, 0.7691], ["B", "2i", 0.3829, 0.5268, 0.7759], ["O", "2i", 0.0406, 0.7621, 0.4113], ["O", "2i", 0.1295, 0.8798, 0.109], ["O", "2i", 0.1906, 0.4353, 0.8792], ["O", "2i", 0.2422, 0.0202, 0.7376], ["O", "2i", 0.3014, 0.5797, 0.6021], ["O", "2i", 0.3873, 0.074, 0.3947], ["O", "2i", 0.4276, 0.6434, 0.2571], ["O", "2i", 0.4897, 0.2103, 0.0829]], "relaxed_in": "r²SCAN", "starting_structure": "a calculated one from the Materials Cloud three-dimensional crystals database, as copied in the data set Massive Atomic Diversity"}, "values": {"sites": {"Ca": {"Vzz_1e21_V_per_m2": -2.12, "asymmetry": 0.61, "isotope": "43Ca", "quadrupole_coupling_size_MHz": 2.09, "highest_NQR_line_MHz": 0.431}, "Si1": {"Vzz_1e21_V_per_m2": 4.63, "asymmetry": 0.45}, "Si2": {"Vzz_1e21_V_per_m2": -3.01, "asymmetry": 0.85}, "B1": {"Vzz_1e21_V_per_m2": 0.53, "asymmetry": 0.57, "Vzz_axis": "at 82° to its shortest bond (to O)", "isotope": "11B", "quadrupole_coupling_size_MHz": 0.516, "highest_NQR_line_MHz": 0.272}, "B2": {"Vzz_1e21_V_per_m2": 1.33, "asymmetry": 0.71, "Vzz_axis": "at 71° to its shortest bond (to O)", "isotope": "11B", "quadrupole_coupling_size_MHz": 1.31, "highest_NQR_line_MHz": 0.708}, "O1": {"Vzz_1e21_V_per_m2": 9.7, "asymmetry": 0.25, "isotope": "17O", "quadrupole_coupling_size_MHz": 6.0, "highest_NQR_line_MHz": 1.78}, "O2": {"Vzz_1e21_V_per_m2": 9.89, "asymmetry": 0.34, "isotope": "17O", "quadrupole_coupling_size_MHz": 6.12, "highest_NQR_line_MHz": 1.8}, "O3": {"Vzz_1e21_V_per_m2": 9.68, "asymmetry": 0.59, "isotope": "17O", "quadrupole_coupling_size_MHz": 5.99, "highest_NQR_line_MHz": 1.7}, "O4": {"Vzz_1e21_V_per_m2": -8.9, "asymmetry": 0.5, "isotope": "17O", "quadrupole_coupling_size_MHz": 5.51, "highest_NQR_line_MHz": 1.58}, "O5": {"Vzz_1e21_V_per_m2": 10.2, "asymmetry": 0.21, "isotope": "17O", "quadrupole_coupling_size_MHz": 6.32, "highest_NQR_line_MHz": 1.88}, "O6": {"Vzz_1e21_V_per_m2": -4.99, "asymmetry": 0.1, "isotope": "17O", "quadrupole_coupling_size_MHz": 3.09, "highest_NQR_line_MHz": 0.925}, "O7": {"Vzz_1e21_V_per_m2": -8.53, "asymmetry": 0.75, "isotope": "17O", "quadrupole_coupling_size_MHz": 5.28, "highest_NQR_line_MHz": 1.45}, "O8": {"Vzz_1e21_V_per_m2": -9.46, "asymmetry": 0.42, "isotope": "17O", "quadrupole_coupling_size_MHz": 5.86, "highest_NQR_line_MHz": 1.7}}}, "ground_state": {"method": "r²SCAN", "program": "dft", "energy_above_hull_meV_per_atom": 159, "magnetic_order": "none"}, "notes_on_the_results": {"notes": ["By Löwdin's projections, B1's p orbital along the axis of Vzz holds 0.59 electrons, and the two across it 0.60 each on average; B2's p orbital along the axis of Vzz holds 0.54 electrons, and the two across it 0.61 each on average. These counts move charge from anions to cations, so they compare only between sites with like neighbours, and to about 0.03 electron. In our tests an imbalance of under 0.2 electron followed the gradient poorly.", "Where the asymmetry is near 1, Vzz's sign and axis say little.", "The remaining notes are on the crystal's structure and ground state.", "The crystal lies 159 meV per atom above another structure of this formula, a measured one (COD 9011472) in space group Pnma."]}, "run_times": {"this_property": ["r²SCAN single point with electric field gradients (26 atoms, 196 k-points): 12 s on 16 vCPUs (AMD EPYC).", "r²SCAN single point (26 atoms, 196 k-points): 29 s on 16 vCPUs (AMD EPYC).", "Together these used 11 vCPU-minutes."]}}